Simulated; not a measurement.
{"formula": "Cs2Sn3I8", "space_group": "C2/m", "property": "electric field gradients and quadrupole couplings", "method": {"name": "r²SCAN+rVV10", "program": "dft", "known_error": "In our tests on 74 crystals, 83 quadrupole couplings of various elements lay typically 10% from the measured ones, and within 25% four times in five, though small ones can be far off."}, "notes": ["The gradients are for atoms at rest. Vzz is the tensor's principal value of largest size. A coupling is the size of eQVzz/h, for the isotope's tabulated quadrupole moment Q (Stone, IAEA, INDC(NDS)-0833, 2021). A site's number counts its element's sites in the structure's order.", "Spin–orbit coupling is left out, which can move the gradients at and beside Sn and I. In our tests it moved some heavy elements' by next to nothing, and Bi's in Bi₂Se₃ by over half.", "The remaining notes are on the crystal's structure and ground state.", "The gap of a halide in r²SCAN+rVV10 is typically 25 to 35% too narrow, by our tests.", "With spin–orbit coupling a gap in r²SCAN+rVV10 is usually too narrow, so it needn't be nearer the real one than the gap without."], "values": {"sites": {"Cs": {"Vzz_1e21_V_per_m2": -5.55, "asymmetry": 0.19, "isotope": "133Cs", "quadrupole_coupling_size_MHz": 0.46, "highest_NQR_line_MHz": 0.098}, "Sn1": {"Vzz_1e21_V_per_m2": 3.12, "asymmetry": 0.02}, "Sn2": {"Vzz_1e21_V_per_m2": 1.49, "asymmetry": 0.09}, "I1": {"Vzz_1e21_V_per_m2": 6.06, "asymmetry": 0.61, "Vzz_axis": "towards a neighbouring Sn", "isotope": "127I", "quadrupole_coupling_size_MHz": 101, "highest_NQR_line_MHz": 28.5}, "I2": {"Vzz_1e21_V_per_m2": -30.9, "asymmetry": 0.01, "Vzz_axis": "at 89° to its shortest bond (to Sn)", "isotope": "127I", "quadrupole_coupling_size_MHz": 515, "highest_NQR_line_MHz": 154}, "I3": {"Vzz_1e21_V_per_m2": -21.8, "asymmetry": 0.11, "Vzz_axis": "at 88° to its shortest bond (to Sn)", "isotope": "127I", "quadrupole_coupling_size_MHz": 363, "highest_NQR_line_MHz": 109}}}, "structure": {"cell": {"a": 18.332, "b": 8.982, "c": 8.112, "beta": 106.3}, "sites": [["Cs", "4i", 0.2549, 0, 0.8215], ["Sn", "2a", 0, 0, 0], ["Sn", "4h", 0, 0.253, 0.5], ["I", "4i", 0.1103, 0, 0.3825], ["I", "4i", 0.3935, 0, 0.5574], ["I", "8j", 0.0983, 0.2503, 0.8898]], "relaxed_in": "r²SCAN+rVV10", "starting_structure": "a calculated one from the Alexandria database"}, "ground_state": {"method": "r²SCAN+rVV10", "program": "dft", "energy_above_hull_meV_per_atom": 58, "magnetic_order": "none"}, "notes_on_the_results": {"notes": ["By Löwdin's projections, I1's p orbital along the axis of Vzz holds 1.71 electrons, and the two across it 1.79 each on average; I2's p orbital along the axis of Vzz holds 1.93 electrons, and the two across it 1.67 each on average; I3's p orbital along the axis of Vzz holds 1.88 electrons, and the two across it 1.71 each on average. These counts move charge from anions to cations, so they compare only between sites with like neighbours, and to about 0.03 electron. In our tests such counts followed large changes of a gradient, but not always those of about 10%."]}, "run_times": {"this_property": ["r²SCAN+rVV10 single point with electric field gradients (13 atoms, 60 k-points): 21 s on 16 vCPUs (Intel Xeon).", "r²SCAN+rVV10 single point (13 atoms, 60 k-points): 41 s on 16 vCPUs (Intel Xeon).", "Together these used 17 vCPU-minutes."]}}